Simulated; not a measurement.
{"formula": "Hg(PF6)Br", "space_group": "P1", "property": "refractive index and optical absorption", "method": {"name": "r²SCAN+rVV10 by independent particles, moved to HSE06's gap, without excitons, local fields, phonons or spin–orbit coupling", "program": "dft", "known_error": "In our tests on 54 crystals with direct gaps over 1.2 eV, it missed the refractive index measured below the gap by 3% on average, while Abbe numbers were about a quarter too high, and absorption near the edge was often only half the measured."}, "notes": ["If p, d or f levels of Hg form a band edge, spin–orbit coupling mixes them, which can brighten a weak or forbidden transition, though not one that parity forbids, and can shrink the spread between polarisations.", "The onsets share the error of HSE06's gap. In our tests on 150 semiconductors to which it gave 1 to 4 eV, HSE06 missed the measured gap by 0.3 eV on average, and was up to about 1 eV too narrow in ionic ones.", "The remaining notes are on the crystal's structure and ground state.", "The gap of a halide in r²SCAN+rVV10 is typically 25 to 35% too narrow, by our tests."], "caution": "Some of these results are doubtful; see the notes after them.", "structure": {"cell": {"a": 4.604, "b": 5.21, "c": 5.836, "alpha": 93.14, "beta": 89.82, "gamma": 99.32}, "sites": [["Hg", "1a", 0, 0, 0], ["P", "1a", 0.9929, 0.4384, 0.6171], ["Br", "1a", 0.4855, 0.9139, 0.1646], ["F", "1a", 0.1324, 0.3696, 0.374], ["F", "1a", 0.1854, 0.7267, 0.631], ["F", "1a", 0.2594, 0.3297, 0.7489], ["F", "1a", 0.7307, 0.541, 0.4962], ["F", "1a", 0.8056, 0.1446, 0.6205], ["F", "1a", 0.8579, 0.4998, 0.872]], "relaxed_in": "r²SCAN+rVV10", "starting_structure": "a calculated one from the Alexandria database"}, "values": {"refractive_index_at_long_wavelengths": 1.73, "electronic_permittivity": 3.0, "refractive_index_at_589_nm": 1.79, "refractive_index_at_589_nm_by_polarisation": {"at 31° from b": 1.56, "at 27° from c": 1.65, "along a": 2.13}, "birefringence_at_long_wavelengths": 0.459, "birefringence_at_589_nm": 0.571, "abbe_number": 15, "onset_of_direct_absorption_at_1_per_μm_eV": 3.7, "onset_above_band_gap_eV": 0.46, "onset_of_direct_absorption_at_10_per_μm_eV": 3.92, "direct_absorption_at_589_nm_per_μm": 0, "efficiency_of_an_ideal_solar_cell_0.5_μm_thick_by_direct_absorption_percent": 0.7}, "ground_state": {"method": "r²SCAN+rVV10", "program": "dft", "energy_above_hull_meV_per_atom": 0, "magnetic_order": "none"}, "notes_on_the_results": {"notes": ["Every transition is moved up by 0.93 eV, which makes the least direct gap 3.50 eV, as in HSE06. The band gap in HSE06 is 3.24 eV, and without phonons nothing is absorbed between the two.", "The transition across r²SCAN+rVV10's least direct gap, at Γ, is weak: its Kane energy 2|p|²/m is 0.19 eV, as a mean over polarisations. The first transition at that point whose mean Kane energy is 1 eV or more lies 0.41 eV higher.", "Some polarisation reaches 1 per μm at 3.54 eV, and at 3.76 eV all of them do, a spread of 0.22 eV. The first polarisation lies at 37° from c and the last at 23° from b, 64° apart. In between, the strongest absorption falls back to 1.7 per μm, at 3.71 eV.", "Up to 11 eV, the mean ε₂, smoothed by 0.1 eV, has peaks of 4.6 at 4.2 eV, 1.7 at 6.0 eV, 0.80 at 7.0 eV and 2.0 at 9.3 eV.", "Spin–orbit coupling, which is left out, narrows the least direct gap by 0.06 eV, and may move the onsets by as much.", "The remaining notes are on the crystal's structure and ground state.", "The crystal's strongest bonds, judged by their lengths, formed layers before its relaxation, and now form a three-dimensional network."]}, "run_times": {"this_property": ["HSE06 single point with band energies (9 atoms, 72 k-points, bands at 4 k-points): 12 s on 16 vCPUs (AMD EPYC).", "r²SCAN+rVV10 single point with independent-particle optics (9 atoms, 120 k-points, 60-point k-mesh for the optics, 67 bands, k·p interpolation between the k-points): 59 s on 4 vCPUs (Intel Xeon).", "r²SCAN+rVV10 single point with independent-particle optics (9 atoms, 120 k-points, 1 k-point for the optics, 16 empty bands): 58 s on 4 vCPUs (Intel Xeon).", "Together these used 11 vCPU-minutes."]}}